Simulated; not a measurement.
{"formula": "BaAu2As2", "space_group": "C2/m", "property": "Mössbauer parameters", "of": {"nucleus": "197Au"}, "method": {"name": "r²SCAN", "program": "dft", "known_error": "Those of linear gold(I) were 11 to 38% too small, and those of square-planar gold(III) up to 1.9 mm/s off, most of all where the measured one is near zero."}, "notes": ["Spin–orbit coupling is left out, which can move the gradients at and beside Au. In our tests it moved some heavy elements' by next to nothing, and Bi's in Bi₂Se₃ by over half."], "caution": "The crystal's structure or ground state is in some doubt; see the notes after the results.", "structure": {"cell": {"a": 6.912, "b": 6.589, "c": 6.165, "beta": 123.57}, "sites": [["Ba", "2a", 0, 0, 0], ["Au", "4h", 0, 0.2155, 0.5], ["As", "4i", 0.4144, 0, 0.7514]], "relaxed_in": "r²SCAN", "starting_structure": "a calculated one from the Alexandria database"}, "values": {"sites": {"Au": {"isomer_shift_mm_per_s": null, "quadrupole_splitting_mm_per_s": -0.85, "Vzz_1e21_V_per_m2": -7.84, "asymmetry": 0.39, "Vzz_axis": "along b (towards a neighbouring Au)"}}}, "ground_state": {"method": "r²SCAN", "program": "dft", "energy_above_hull_meV_per_atom": 90, "magnetic_order": "none"}, "notes_on_the_results": {"notes": ["The parameters are for atoms at rest. Velocities are for the γ ray of 77.3 keV. The splitting has the sign of eQVzz, for the ground level's tabulated quadrupole moment Q of +547 mb (Stone, IAEA, INDC(NDS)-0833, 2021).", "At Au the isomer shift comes out as +1.35 mm/s.", "By Löwdin's projections in the DFT code, Au's d orbitals hold 9.68 electrons, and dxy + dx²−y² − (dxz + dyz)/2 − dz² is +0.02, with z along the axis of Vzz. These counts move charge from anions to cations, so they compare only between sites with like neighbours, and to about 0.03 electron. A positive imbalance makes Vzz more positive, but uneven p orbitals, which aren't counted, often outweigh it.", "The isomer shift is against a source in Pt, from the density at the nucleus by a straight line that is fitted to the measured shifts of 12 sites. It misses those by nearly a fifth of their range, so the shift isn't given as a value.", "The remaining notes are on the crystal's structure and ground state.", "Another structure of this formula, one built by analogy in space group P2_1/m, lies 36 meV per atom below the crystal."]}, "run_times": {"this_property": ["r²SCAN single point with electric field gradients (5 atoms, 3,528 k-points): 2.5 min on 4 vCPUs (Intel Xeon).", "r²SCAN single point with electric field gradients on a coarser k-mesh as a check (5 atoms, 1,690 k-points): 36 s on 4 vCPUs (Intel Xeon).", "r²SCAN single point (5 atoms, 768 k-points): 56 s on 4 vCPUs (Intel Xeon).", "Together these used 16 vCPU-minutes."]}}